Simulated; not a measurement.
{"material": "amorphous SiO₂/largely crystalline HfO₂ with an oxide layer of 50% Ge and 50% In", "family": "dipole layers between amorphous silica and largely crystalline hafnia", "design": {"dopant": "In", "codopant": "Ge", "share": 50}, "added_cations_1e14_per_cm2": {"Ge": 3.63, "In": 3.63}, "method": "Learned potentials made this structure. NEP89 quenched the two films, and PET-MAD relaxed them, and then, with every mass set to 25 u, melted the middle of the stack at 5000 K, held it at 3200 K for 4.5 ps, cooled it to 1400 K in 9 ps and then to 100 K, and relaxed it. r²SCAN at 500 eV (PAW, Γ point, dipole correction) then relaxed it for up to 12 steps, towards 0.12 eV/Å. Atoms tagged 0 stayed where the potentials put them, and those tagged 2 moved as one body. The undoped stacks' and crystalline oxides' values were calculated beforehand in the DFT code, with the same PAW files. A threshold shift is the vacuum step of a blank, which is the same stack with a layer of HfO₂, less this stack's.", "check_against_measurements": "This method missed its check: for six elements, differences between mean shifts were 0.32 V off, where 0.25 was allowed and predicting no change gives 0.44. That supports a large change's direction, and not its size. The other quantities are unchecked. No measured shift was compared for Ge. No measured shift was compared for In.", "limits": "There is no silicon channel, gate metal or fixed charge, and the layer was put at the interface by hand. The potentials have no explicit long-range electrostatics. PET-MAD's energies favour large dipoles more than r²SCAN's do, so it probably exaggerates differences between layers. The slab's free faces can set its gap. The melt's height is fixed by an assumed volume for each oxide, which the added thickness mostly repeats.", "note": "This is one small glass. Its step scatters from glass to glass by 0.6 to 1.2 V, depending on the layer, so only the mean of many is a prediction. A state's shares are as the DFT code divides it among the atoms, and another division would give other shares.", "zero_of_the_shifts": "The blank only adds HfO₂ to HfO₂, which should shift nothing, yet its vacuum step lies 0.26 ± 0.05 V from that of the stack with no layer, for an unknown cause. So the zero of these shifts is unsure by about that much, and those from the blank were mostly more negative than the measured ones. This layer's mean shift is negative from the blank and positive from the stack with no layer, so the calculation doesn't show which way it moves a threshold.", "threshold_shift_of_all_cells_V": {"mean": -0.031, "standard_error": 0.067, "cells": 126, "mean_from_the_stack_with_no_layer": 0.234}, "r2SCAN": {"vacuum_step_hafnia_less_silica_eV": -1.741, "slab_gap_eV": 3.407, "highest_filled_state_shares": {"Si": 0.03, "O": 0.95, "Hf": 0.0, "In": 0.01, "Ge": 0.0}, "lowest_empty_state_shares": {"Si": 0.03, "O": 0.56, "Hf": 0.1, "In": 0.27, "Ge": 0.04}, "threshold_shift_V": 0.125, "largest_force_left_eV_per_angstrom": 0.342, "dopants": {"Ge": {"effective_coordination_number": 4.17, "oxygen_bond_angstrom": 1.778, "share_of_its_oxygens_on_Si": 0.41, "share_of_its_oxygens_on_Hf": 0.47}, "In": {"effective_coordination_number": 5.15, "oxygen_bond_angstrom": 2.148, "share_of_its_oxygens_on_Si": 0.43, "share_of_its_oxygens_on_Hf": 0.67}}, "Si_O_Si_bridges": 40, "oxygens_on_one_Si": 16, "O_O_bonds": 0}, "structure_from_the_learned_potentials": {"cell_angstrom": [10.5, 10.5, 29.0], "elements": "Si O Si O O O O O O Si O O O O Si Si O Si O Si O O O O Si O Si Si O O Si O O Si Si Si O O O Si O Si O O O Si Si Si Si O O O O O O O O O O O Si Si O O Si O O Si O O O O Hf O O O O O O O O O O O Hf Hf Hf O Hf O O O O O Hf Hf O O Hf O Hf O O O Hf O O O O Hf Hf O O Hf O O O O Hf Hf O O Hf Hf O O Hf O O Hf O O O Hf Hf O O O Hf O Hf O Hf O O O In O In O Ge Ge In O O O O O O Ge O O Ge In O O", "tags": "1110101011001010111000011000011000001001101011011110011011100010000111001111212221121112122211122121222212112221222121112112111221111221122122221111111111111111111111", "positions_angstrom": [[4.594, 9.583, 11.192], [10.244, 0.969, 10.214], [1.594, 8.841, 12.268], [9.895, 1.526, 6.177], [6.26, 1.924, 11.949], [2.95, 8.216, 5.455], [1.488, 8.814, 13.919], [3.954, 6.67, 8.879], [9.9, 3.494, 17.945], [2.494, 1.676, 16.366], [7.539, 0.433, 5.408], [5.524, 9.154, 5.38], [1.6, 7.372, 11.635], [8.316, 4.594, 7.82], [9.397, 10.377, 11.084], [4.426, 3.384, 8.702], [3.641, 1.904, 12.39], [6.979, 5.276, 8.65], [1.819, 2.461, 10.541], [0.412, 2.685, 6.72], [1.203, 8.597, 7.366], [1.874, 0.763, 8.344], [1.94, 2.366, 6.303], [7.25, 5.296, 10.202], [5.284, 7.35, 16.695], [10.326, 4.081, 6.155], [7.068, 9.426, 5.85], [8.041, 10.284, 8.449], [0.317, 2.795, 8.348], [6.388, 6.831, 8.25], [2.155, 2.472, 12.13], [9.375, 7.399, 7.4], [2.1, 6.208, 6.949], [9.219, 7.242, 5.783], [4.06, 9.236, 6.109], [2.875, 1.327, 7.154], [1.028, 1.1, 15.937], [3.12, 4.274, 8.374], [8.546, 5.795, 5.458], [1.797, 4.118, 14.56], [5.664, 9.714, 12.442], [1.636, 7.568, 6.176], [10.018, 5.9, 11.348], [5.764, 4.244, 8.349], [1.018, 1.563, 12.879], [4.804, 1.878, 11.246], [8.265, 1.59, 6.285], [5.073, 7.775, 8.663], [0.574, 6.724, 10.545], [4.578, 3.118, 10.282], [8.097, 10.021, 10.062], [0.289, 7.352, 5.25], [3.415, 0.221, 6.11], [0.179, 3.62, 14.697], [5.168, 8.502, 10.129], [9.588, 9.929, 8.114], [5.695, 3.844, 15.084], [4.628, 0.507, 10.404], [8.471, 0.158, 12.418], [7.849, 1.303, 7.864], [10.303, 8.498, 8.163], [2.657, 5.803, 8.424], [1.456, 5.883, 9.487], [7.112, 9.356, 7.482], [8.732, 4.411, 6.276], [4.313, 8.902, 7.66], [8.168, 8.371, 5.248], [0.937, 1.703, 9.376], [3.052, 9.439, 11.778], [10.452, 7.994, 9.683], [4.19, 2.051, 7.8], [7.878, 3.098, 5.784], [0.615, 10.055, 18.225], [6.552, 0.952, 14.544], [2.78, 4.089, 18.372], [1.056, 6.059, 20.122], [0.785, 4.26, 23.751], [9.437, 0.862, 18.017], [4.287, 4.261, 23.751], [0.786, 9.51, 23.751], [9.538, 1.851, 21.742], [4.43, 3.306, 20.07], [2.583, 3.117, 15.618], [7.786, 9.508, 23.75], [5.97, 2.116, 16.002], [0.806, 5.004, 18.53], [6.116, 7.29, 19.604], [4.288, 9.509, 23.751], [2.649, 7.37, 19.625], [6.037, 9.826, 21.931], [6.035, 1.853, 21.742], [9.538, 9.826, 21.93], [2.104, 9.179, 19.138], [2.271, 1.374, 18.002], [9.632, 2.136, 19.681], [2.536, 8.359, 23.322], [4.283, 7.069, 23.689], [0.697, 0.75, 20.05], [9.538, 3.109, 23.324], [1.286, 9.206, 16.561], [4.287, 5.694, 22.221], [7.789, 4.26, 23.752], [7.789, 7.068, 23.692], [4.288, 1.819, 23.698], [8.953, 7.4, 16.735], [2.536, 4.578, 21.933], [0.008, 7.064, 15.687], [5.722, 3.531, 18.006], [9.538, 4.573, 21.929], [6.037, 3.109, 23.325], [9.538, 8.358, 23.322], [7.795, 0.712, 20.035], [0.787, 7.067, 23.695], [4.288, 0.447, 22.226], [2.531, 7.105, 21.737], [4.23, 5.913, 20.059], [0.788, 1.818, 23.697], [9.032, 3.046, 12.264], [1.953, 7.419, 15.863], [7.831, 9.908, 18.385], [2.539, 1.856, 21.743], [8.728, 9.251, 15.93], [7.956, 4.511, 18.062], [2.537, 3.111, 23.326], [0.817, 3.368, 19.927], [7.39, 8.709, 19.821], [2.597, 2.372, 19.754], [6.038, 4.577, 21.933], [6.038, 7.102, 21.739], [6.066, 2.015, 19.598], [6.594, 8.105, 17.43], [5.084, 6.115, 17.788], [3.968, 8.323, 16.611], [7.788, 0.444, 22.224], [0.786, 5.696, 22.221], [7.839, 3.14, 19.605], [4.254, 0.811, 19.909], [7.787, 1.818, 23.693], [0.788, 0.446, 22.225], [7.241, 5.655, 19.586], [7.789, 5.693, 22.222], [9.54, 7.102, 21.739], [6.037, 8.359, 23.321], [2.538, 9.83, 21.934], [1.997, 6.605, 17.778], [4.004, 1.046, 16.284], [8.338, 4.923, 11.809], [5.492, 6.733, 15.218], [9.689, 2.232, 16.303], [6.161, 0.682, 17.891], [4.454, 4.622, 18.753], [6.576, 5.349, 14.911], [4.086, 10.071, 18.112], [0.15, 9.562, 11.822], [9.374, 1.223, 14.524], [9.518, 5.924, 18.108], [7.46, 5.627, 13.503], [2.1, 3.88, 12.971], [4.447, 8.407, 19.368], [6.79, 0.516, 12.866], [7.733, 2.836, 16.627], [7.684, 5.691, 16.317], [10.068, 2.414, 13.422], [10.446, 9.873, 14.9], [9.596, 8.743, 18.307], [2.163, 5.604, 14.997]]}, "structure_after_r2SCAN": {"cell_angstrom": [10.5, 10.5, 29.0], "elements": "Si O Si O O O O O O Si O O O O Si Si O Si O Si O O O O Si O Si Si O O Si O O Si Si Si O O O Si O Si O O O Si Si Si Si O O O O O O O O O O O Si Si O O Si O O Si O O O O Hf O O O O O O O O O O O Hf Hf Hf O Hf O O O O O Hf Hf O O Hf O Hf O O O Hf O O O O Hf Hf O O Hf O O O O Hf Hf O O Hf Hf O O Hf O O Hf O O O Hf Hf O O O Hf O Hf O Hf O O O In O In O Ge Ge In O O O O O O Ge O O Ge In O O", "tags": "1110101011001010111000011000011000001001101011011110011011100010000111001111212221121112122211122121222212112221222121112112111221111221122122221111111111111111111111", "positions_angstrom": [[4.759, 9.598, 11.095], [10.301, 0.954, 10.209], [1.779, 8.875, 12.134], [9.895, 1.526, 6.177], [6.377, 1.95, 11.897], [2.95, 8.216, 5.455], [1.744, 8.866, 13.767], [3.954, 6.67, 8.879], [9.924, 3.809, 17.646], [2.487, 1.927, 16.138], [7.539, 0.433, 5.408], [5.524, 9.154, 5.38], [1.728, 7.426, 11.486], [8.316, 4.594, 7.82], [9.45, 10.367, 11.058], [4.426, 3.384, 8.702], [3.738, 1.836, 12.325], [6.962, 5.309, 8.566], [1.908, 2.447, 10.461], [0.412, 2.685, 6.72], [1.203, 8.597, 7.366], [1.874, 0.763, 8.344], [1.94, 2.366, 6.303], [7.252, 5.491, 10.104], [5.317, 7.665, 16.434], [10.326, 4.081, 6.155], [7.068, 9.426, 5.85], [8.041, 10.284, 8.449], [0.317, 2.795, 8.348], [6.353, 6.819, 8.082], [2.295, 2.492, 12.028], [9.375, 7.399, 7.4], [2.1, 6.208, 6.949], [9.219, 7.242, 5.783], [4.06, 9.236, 6.109], [2.875, 1.327, 7.154], [1.036, 1.266, 15.745], [3.12, 4.274, 8.374], [8.546, 5.795, 5.458], [1.903, 4.366, 14.269], [5.775, 9.738, 12.387], [1.636, 7.568, 6.176], [10.101, 5.995, 11.426], [5.764, 4.244, 8.349], [1.113, 1.676, 12.828], [4.924, 1.873, 11.197], [8.265, 1.59, 6.285], [5.087, 7.756, 8.607], [0.615, 6.758, 10.518], [4.609, 3.135, 10.283], [8.127, 10.03, 10.068], [0.289, 7.352, 5.25], [3.415, 0.221, 6.11], [0.268, 3.919, 14.38], [5.303, 8.484, 10.059], [9.588, 9.929, 8.114], [5.635, 4.097, 14.886], [4.829, 0.523, 10.312], [8.561, 0.16, 12.408], [7.849, 1.303, 7.864], [10.303, 8.498, 8.163], [2.657, 5.803, 8.424], [1.422, 5.876, 9.446], [7.112, 9.356, 7.482], [8.732, 4.411, 6.276], [4.313, 8.902, 7.66], [8.168, 8.371, 5.248], [0.96, 1.707, 9.354], [3.192, 9.491, 11.602], [10.446, 8.035, 9.699], [4.19, 2.051, 7.8], [7.878, 3.098, 5.784], [0.613, 10.389, 17.774], [6.598, 1.073, 14.486], [2.781, 4.375, 18.087], [1.046, 6.384, 19.842], [0.767, 4.569, 23.474], [9.4, 1.16, 17.74], [4.269, 4.569, 23.474], [0.768, 9.818, 23.474], [9.52, 2.16, 21.465], [4.423, 3.632, 19.823], [2.584, 3.345, 15.377], [7.769, 9.817, 23.474], [5.973, 2.386, 15.822], [0.792, 5.368, 18.226], [6.107, 7.561, 19.34], [4.27, 9.818, 23.474], [2.635, 7.708, 19.358], [6.02, 10.135, 21.654], [6.017, 2.162, 21.465], [9.52, 10.134, 21.654], [2.076, 9.494, 18.743], [2.205, 1.71, 17.756], [9.673, 2.439, 19.405], [2.518, 8.667, 23.045], [4.266, 7.378, 23.412], [0.665, 1.03, 19.758], [9.52, 3.418, 23.047], [1.176, 9.342, 16.206], [4.269, 6.003, 21.944], [7.771, 4.568, 23.475], [7.771, 7.376, 23.415], [4.27, 2.128, 23.421], [9.057, 7.618, 16.322], [2.519, 4.887, 21.656], [0.204, 6.881, 15.667], [5.696, 3.81, 17.747], [9.52, 4.882, 21.652], [6.019, 3.417, 23.048], [9.52, 8.667, 23.045], [7.765, 1.0, 19.799], [0.769, 7.376, 23.418], [4.27, 0.756, 21.949], [2.513, 7.413, 21.46], [4.211, 6.225, 19.778], [0.77, 2.127, 23.42], [9.204, 3.17, 11.914], [2.043, 7.624, 15.578], [7.776, 10.174, 18.234], [2.521, 2.165, 21.466], [8.962, 9.072, 15.018], [7.971, 4.834, 17.826], [2.519, 3.419, 23.049], [0.808, 3.702, 19.647], [7.419, 8.945, 19.636], [2.586, 2.703, 19.489], [6.02, 4.885, 21.656], [6.02, 7.411, 21.462], [6.06, 2.344, 19.349], [6.591, 8.46, 17.179], [5.144, 6.417, 17.527], [3.991, 8.612, 16.355], [7.77, 0.753, 21.947], [0.769, 6.004, 21.944], [7.852, 3.41, 19.31], [4.226, 1.125, 19.633], [7.769, 2.126, 23.416], [0.771, 0.755, 21.948], [7.203, 5.916, 19.381], [7.771, 6.002, 21.945], [9.522, 7.41, 21.462], [6.019, 8.668, 23.044], [2.52, 10.139, 21.657], [2.122, 6.876, 17.562], [3.986, 1.281, 16.087], [8.376, 5.025, 11.643], [5.522, 7.03, 14.963], [9.673, 2.52, 16.06], [6.162, 0.992, 17.668], [4.438, 4.932, 18.479], [6.536, 5.59, 14.7], [4.098, 10.348, 17.861], [0.256, 9.613, 11.876], [9.407, 1.535, 14.294], [9.457, 6.233, 17.953], [7.445, 5.709, 13.286], [2.276, 3.963, 12.728], [4.447, 8.722, 19.147], [6.882, 0.546, 12.846], [7.724, 3.142, 16.37], [7.685, 5.961, 16.063], [10.174, 2.667, 13.185], [10.559, 10.138, 14.356], [9.475, 9.116, 17.771], [2.361, 5.836, 14.637]]}, "run_times": ["melt and quench of 2 cells with the learned potential PET-MAD, 64 runs (166 atoms): 2,093 to 8,731 s each on 4 vCPUs (AMD EPYC, Intel Xeon).", "r²SCAN relaxation, 128 runs (166 atoms): 123 to 1,197 s each on 16 vCPUs (AMD EPYC, Intel Xeon).", "HSE06 single point, 4 runs (166 atoms): 577 to 977 s each on 16 vCPUs (AMD EPYC, Intel Xeon)."]}